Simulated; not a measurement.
{"formula": "HfPt", "space_group": "Cmcm", "property": "orbital make-up of the electronic states", "method": {"name": "r²SCAN, with Löwdin's projections of the states", "program": "our DFT code", "known_error": "In our tests on 61 crystals, our DFT code and VASP agreed within 0.05 eV on a centre and 1 point on a share nine times in ten, but another choice of orbitals often changes a share by 10 to 60% of itself, and typically moves a centre by 0.1 eV, or by 0.3 for an early metal's d and 0.7 for a metal's p."}, "notes": ["Our DFT code projects the states on free atoms' orbitals, made orthogonal by Löwdin's method, and our own script averages over energy, so counts and shares are approximate.", "A shell's centre is the mean energy of the middle 80% of its filled states, over all its element's atoms, and its marks are the means around their 10% and 90% points. Its count includes its share of the bonds, so a formally empty shell has one too.", "Energies are from the Fermi level, and states are counted down to −12 eV, or −17 for Hf 5d. A shell may have gaps between its marks, so its centre is a mean and needn't be a level. Weight in a distant band can pull a mark far out, and the centre too.", "Densities of states are of both spins, and are converged to about 5%, except beside narrow peaks and in dips. Those at the Fermi level are averaged over about 0.1 eV, so beside a steep edge they take in its tail.", "The rest of the states lies in shells that aren't named, such as most elements' outer s, or in no orbital, as between the atoms. Most metals' empty p shells aren't projected on, so their neighbours' counts and shares take in part of that weight.", "These states are calculated without spin–orbit coupling, which would split Hf 5d and Pt 5d."], "structure": {"cell": {"a": 3.381, "b": 10.321, "c": 4.277}, "sites": [["Hf", "4c", 0, 0.1421, 0.25], ["Pt", "4c", 0, 0.4074, 0.25]], "relaxed_in": "r²SCAN", "starting_structure": "a calculated one from the Materials Project"}, "values": {"filled_shells": {"Hf 5d": {"electrons_per_atom": 2.9, "centre_eV": -3.0, "lower_mark_eV": -5.8, "upper_mark_eV": -0.4}, "Pt 5d": {"electrons_per_atom": 8.8, "centre_eV": -4.22, "lower_mark_eV": -5.7, "upper_mark_eV": -2.7}}, "states_at_the_fermi_level_per_eV_per_atom": 0.4, "mean_states_per_eV_per_atom_in_ranges_from_the_fermi_level": {"−1.5 to 0 eV": 0.57, "−0.3 to 0 eV": 0.5, "0 to 0.3 eV": 0.4, "0 to 1.5 eV": 0.62}, "shares_at_the_fermi_level_percent": {"Hf 5d": 60, "Pt 5d": 12, "the rest": 28}, "states_at_the_fermi_level_per_eV_per_atom_of_its_element": {"Hf 5d": 0.48, "Pt 5d": 0.095}}, "ground_state": {"method": "r²SCAN", "program": "our DFT code", "energy_above_hull_meV_per_atom": 0, "magnetic_order": "none"}, "notes_on_the_results": {"notes": ["Within 1.5 eV of the Fermi level the density of states, per eV and atom and averaged over about 0.1 eV, is highest (1.12) at +1.15 eV. Within 1.5 eV of the Fermi level it is lowest (0.35) at the lower end of that range."]}, "run_times": {"this_property": ["Our DFT code, r²SCAN single point with density of states (4 atoms, 968 k-points, 6,000-point k-mesh for the density of states): 11 s on 16 vCPUs (AMD EPYC)."]}}